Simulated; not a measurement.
{"formula": "La8GeAs5", "space_group": "I-4", "property": "magnetic ground state among collinear orders", "method": {"name": "r²SCAN+rVV10", "program": "dft", "known_error": "On metals with no moment on V to Ni or in an f shell in our tests, it told rightly whether a magnet has a net moment or is an antiferromagnet in 4 of 7, gave moments to 7 of 18 that have no magnetic order, and made weak magnets' moments several times too large. Its competing phases and elements may have used any of our builds. Put on one zero, their energies agreed within 0.13 meV per atom in nine of ten, but about one magnetic run in fifty ended in another state."}, "values": {"magnetic_order": "none", "kind_of_order_is_decided_in_this_method": true, "net_moment_μB_per_formula_unit": 0.0}, "structure": {"cell": {"a": 9.211, "c": 9.203}, "sites": [["La", "8g", 0.0649, 0.3193, 0.9417], ["La", "8g", 0.0682, 0.1824, 0.3064], ["Ge", "2a", 0, 0, 0], ["As", "2c", 0, 0.5, 0.25], ["As", "8g", 0.1259, 0.2478, 0.625]], "relaxed_in": "r²SCAN+rVV10", "starting_structure": "a calculated one from the Alexandria database"}, "ground_state": {"method": "r²SCAN+rVV10", "program": "dft", "energy_above_hull_meV_per_atom": 18}, "notes_on_the_results": {"notes": ["Weak moments appear on a coarse mesh of k-points, but not on the finest."]}}